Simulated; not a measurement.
{"step": "Mo(CH2CHCHCH2)3* → Mo(CH2CHCHCH2)2(CH2CHCCH2)* + H*", "covered_by": "NH*, 16 in the cell, or 9.1 a nm²", "face": "Mo(110)", "about": "Part of a network of reactions for the thermal atomic layer deposition of Mo on itself. The slab was cut from the crystal at rev-vdW-DF2's lattice (a = 3.149 Å), and is 6.7 Å thick, with its lowest 50% of atoms held. In rev-vdW-DF2's tests of this slab with Cl, CO and an adatom, a finer k-mesh than the energies' moved an energy of adsorption by up to 0.03 eV (1.5%), a wider cell (where the site was the same) by 0.02 eV (0.8%), and more held layers by 0.02 eV (0.9%), where the percentages are of those energies' mean size. ", "method": "Plane-wave PAW DFT in our DFT code. rev-vdW-DF2 made the structures and vibrations, from starts that learned potentials proposed, and r²SCAN+rVV10, optB88-vdW and RPBE are single points on those structures. optB88-vdW is close kin to rev-vdW-DF2, so their agreement shows little. RPBE has no dispersion, so it binds large fragments too weakly, to the slab and to each other. A star marks what is adsorbed. Energies are electronic, with no zero-point energy unless they say so. PET-MAD ran with D3 dispersion. The slab is Mo100, with its lowest 50 atoms held, in a cell of 1.75 nm² by 27.5 Å, with a dipole correction. Its k-mesh is 2×2 shifted for structures and 3×3 for energies, which are extrapolated from a Gaussian smearing of 0.2 eV. Each energy had a search for lower electronic states. rev-vdW-DF2's also tested for a magnet, and the other methods have spin only where it found one. In a bond or a structure the slab's atoms are marked (s) and the layer's (l), and z is from the slab's highest atom under the layer alone. Atoms count as bonded within 1.22 times the sum of their covalent radii plus 0.1 Å, and hollows of different stacking aren't told apart. Wavenumbers are with the slab held still, so by the reduced mass the stretch of a bond to one of its atoms is too low, by up to about half where that atom is much the lighter. The layer is held still too, so the stretch of a heavy atom's bond to one of its light atoms can be several times too low. The layer's copies are spectators, and whatever the equation names is added to them. Every structure has that same count, which stay whole on the slab but are arranged anew, and its energy is taken against the layer alone, as its own search arranged it, which needn't be the lowest way. What is added can squeeze the spectators into the rest of a small cell, which can cost more than on a wide face at this coverage. Only a metal atom that is added, bare or in a complex, may bond to spectators, and not if one of its ligands is their like. Any other bond to one counts as another species, and so as another step. Whether such a layer would form, or last at a process's temperature, isn't tested here. Each reactant and product is at its lowest found, in a cell of its own with the whole layer. But Mo(CH2CHCHCH2)3* was sought by landing the free molecule, so a lower form may lie behind a barrier. A path may pass through such a form, and the values still count from the given one.", "the_layer_alone_in_rev-vdW-DF2": {"copies_by_their_bonds": {"N to 3 Mo": 11, "N to 4 Mo": 5}}, "search": "The learned potential PET-MAD began 18 scans and 40 guesses with the bonds half made, tried tops in 64 further arrangements of the spectators, and refined the lowest. A further search put DFT's top on the clean face among the spectators. DFT tried only the lowest few paths, and a lower one may exist. Moves between sites, of the spectators too, are taken to be faster than the step.", "known_errors": ["Against 15 barriers of small molecules on Ru, Rh, Ir and NiAl, derived from measurements (three are those of functionals that match molecular beams, one of them RPBE), the mean absolute error was 0.41 eV (46% of the mean size) in rev-vdW-DF2, 0.50 (55%) in r²SCAN+rVV10, 0.35 (39%) in optB88-vdW and 0.16 (18%) in RPBE. On average rev-vdW-DF2 put the 7 from the gas 0.56 eV (77%) too low, the 5 splittings on the surface 0.29 eV (31%) too low and the 3 recombinations 0.28 eV (22%) too high. In rev-vdW-DF2, 29 differences between them of over 0.2 eV (0.87 on average) were 58% off, and 86% had the right sign. So rev-vdW-DF2 missed our pass mark (0.2 eV and 25%, with differences under 50% off and 85% right in sign). RPBE met it. Trends between faces are barely tested. No measured case had a halogen, a precursor or a large ligand, or was on Mo or a silicide.", "In all 26 whole reactions that were checked against tabulated enthalpies (of metal halides, carbonyls and RuO₄), all four methods put the way from the gaseous precursor to the film too far uphill, by a mean 1.6 to 1.9 eV a molecule (47% to 57% of the mean size). Their spread doesn't show this error, and how it's shared among the steps is unknown.", "That check is of clean faces. Among spectators only two values were checked, water's binding among O on Ru and CO's barrier to burning among O on Rh (with 0.44 of a layer, against the measured 0.5), and the mean absolute error was 0.18 eV (20% of the mean size) in rev-vdW-DF2, 0.33 (37%) in r²SCAN+rVV10, 0.18 (21%) in optB88-vdW and 0.27 (30%) in RPBE. These are too few for a pass.", "A lower arrangement may exist. A fragment that is no step's reactant has seldom had such a start.", "Of 161 random states and tops on covered faces, a search twice as long from another seed found one lower by over 0.1 eV for 29 (18%), by 1.12 eV at most, and only a higher one for 25. It found one for 1 of the 2 that had none.", "In 14 random cases with no spin in the narrower cells, VASP's r²SCAN+rVV10 gave the saddles' heights over their two ends within 0.008 eV of this program's on average (1.0% of their mean size), and 0.04 eV at worst."], "outcome": "The top is a saddle that was converged on DFT's forces, with a negative curvature along its mode. DFT relaxations from its two sides gave the structures before and after it. Those could stop at 0.05 eV/Å, so either may be a shelf and no true minimum.", "top_above_the_reactants_eV": {"covered": {"rev-vdW-DF2": 0.54, "r²SCAN+rVV10": 0.56, "optB88-vdW": 0.65, "RPBE": 0.8, "range": "0.26 eV, 41% of their mean size (0.11 eV without RPBE)"}, "clean": {"rev-vdW-DF2": 0.52, "r²SCAN+rVV10": 0.56, "optB88-vdW": 0.55, "RPBE": 0.55}}, "top_above_the_free_molecule_eV": {"covered": {"r²SCAN+rVV10": -1.22, "optB88-vdW": -0.75, "RPBE": 1.46, "signs": "differ, but only by RPBE's"}, "clean": {"rev-vdW-DF2": -6.42, "r²SCAN+rVV10": -7.16, "optB88-vdW": -5.83, "RPBE": -3.09}}, "rise_of_the_top_from_the_clean_face_eV": {"rev-vdW-DF2": 5.5, "r²SCAN+rVV10": 5.94, "optB88-vdW": 5.08, "RPBE": 4.55, "range": "1.39 eV, 26% of their mean size (0.86 eV without RPBE)", "signs": "agree"}, "rates": {"about": "By transition-state theory, at kT/h over the highest in free energy of the top and the two sides, with no tunnelling, diffusion or count of equivalent paths. Where two fragments meet, a constant is per site, and is to be multiplied by both coverages. The adsorbate's atoms vibrate harmonically on a rigid slab, with imaginary modes and those under 50 cm⁻¹ raised to that, which understates the entropy of what is loosely bound. They leave out the layer's own vibrations and the entropy of its arrangements. The products apart have no energy here, so no rise to them is counted.", "°C": [200, 300, 400], "forward": {"rev-vdW-DF2_zero_point_change_to_the_top_eV": -0.17, "rev-vdW-DF2_prefactor_over_the_top_at_300_°C_per_s": "6.7e+12", "log10_rate_constant_per_s": {"rev-vdW-DF2": [8.8, 9.6, 10.1], "r²SCAN+rVV10": [8.6, 9.4, 10.0], "optB88-vdW": [7.6, 8.6, 9.3], "RPBE": [6.0, 7.2, 8.1], "range": [2.8, 2.4, 2.0], "range_without_RPBE": [1.2, 1.0, 0.8]}}, "from_the_gas": {"about": "Of an ideal gas that is trapped at every collision, and then either leaves or takes this step, on 15 sites a nm². It assumes a free way to where the path begins, which may be a ready hole in the layer, so the real chance may be orders of magnitude lower.", "collisions_per_site_and_s_at_10_Pa": [5000.0, 4600.0, 4200.0], "log10_chance_per_collision_if_the_way_in_is_free": {"rev-vdW-DF2": [0.0, 0.0, 0.0], "r²SCAN+rVV10": [0.0, 0.0, 0.0], "optB88-vdW": [0.0, 0.0, 0.0], "RPBE": [-17.8, -15.5, -13.7], "range": [17.8, 15.5, 13.7], "range_without_RPBE": [0.0, 0.0, 0.0]}}}, "in_rev-vdW-DF2": {"apart": {"Mo(CH2CHCHCH2)3*": "C to 2 Mo (×2); C to 1 Mo; C to 3 Mo"}, "along_the_path": {"before": {"eV_against_the_top_on_the_structures_mesh": -0.53, "parting_C15–H16_Å": 1.1, "bonded": "C to 2 Mo (×2); C to 1 Mo; C to 3 Mo"}, "top": {"eV_against_the_top_on_the_structures_mesh": 0.0, "parting_C15–H16_Å": 1.55, "bonded": "C to 2 Mo (×2); H to 1 Mo; C to 1 Mo; C to 3 Mo"}, "after": {"eV_against_the_top_on_the_structures_mesh": -0.92, "parting_C15–H16_Å": 2.51, "bonded": "C to 1 Mo (×2); C to 3 Mo (×2); H to 3 Mo"}}, "at_the_top": {"bonds_to_the_slab_Å": {"C12–Mo(s)": [2.41, 2.56], "C15–Mo(s)": [2.21, 2.51], "H16–Mo(s)": [1.93], "C17–Mo(s)": [2.34], "C19–Mo(s)": [2.26, 2.57, 2.69]}, "own_bonds_Å": {"Mo1–C2": 2.31, "Mo1–C5": 2.32, "C2–C5": 1.42, "Mo1–C7": 2.3, "C5–C7": 1.41, "Mo1–C9": 2.27, "C7–C9": 1.43, "Mo1–C12": 2.37, "Mo1–C15": 2.15, "C12–C15": 1.48, "Mo1–C17": 2.28, "C15–C17": 1.51, "C17–C19": 1.5, "Mo1–C22": 2.36, "Mo1–C25": 2.21, "C22–C25": 1.42, "Mo1–C27": 2.23, "C25–C27": 1.44, "Mo1–C29": 2.35, "C27–C29": 1.41}, "bader_charge_e": -1.28, "bader_charges_e": {"Mo1": 1.37, "C2": -0.21, "C5": -0.09, "C7": -0.13, "C9": -0.19, "C12": -0.39, "C15": -0.46, "C17": -0.26, "C19": -0.37, "C22": -0.18, "C25": -0.15, "C27": -0.13, "C29": -0.18}, "work_function_eV": {"the_layer_alone": 3.08, "with_it": 3.26}, "wavenumbers_cm-1": "1113i 45 47 61 86 97 120 138 195 199 211 242 263 288 294 295 307 310 339 367 376 384 420 450 477 492 500 517 536 555 564 605 648 691 714 726 734 751 759 799 810 834 838 846 854 874 895 896 914 927 933 947 960 983 997 1034 1048 1080 1136 1157 1175 1188 1196 1208 1271 1296 1312 1324 1334 1356 1411 1435 1447 1452 1460 1475 2819 2823 2884 2966 2987 3000 3006 3010 3014 3042 3059 3071 3084 3090 3091 3095 3101", "to_the_nearest_spectators_Å": ["H31–H(l) 2.17", "H31–H(l) 2.23", "H14–N(l) 2.31"], "structure_Å": "Mo1 0.00 0.00 3.91; C2 2.21 -0.26 4.54; H3 2.96 0.44 4.18; H4 2.45 -1.31 4.36; C5 1.47 0.10 5.70; H6 1.67 1.03 6.25; C7 0.37 -0.71 6.07; H8 -0.27 -0.41 6.90; C9 0.08 -1.84 5.23; H10 0.90 -2.47 4.89; H11 -0.84 -2.39 5.44; C12 0.80 1.06 1.95; H13 0.50 2.06 2.23; H14 1.89 0.85 2.01; C15 -0.16 -0.05 1.76; H16 -1.58 0.23 1.19; C17 0.26 -1.44 2.16; H18 -0.56 -2.16 2.29; C19 1.56 -2.07 1.76; H20 1.65 -3.11 2.15; H21 2.45 -1.51 2.13; C22 -0.24 2.24 4.59; H23 -0.18 2.26 5.68; H24 0.32 3.04 4.09; C25 -1.40 1.70 3.98; H26 -1.71 1.97 2.96; C27 -2.01 0.58 4.66; H28 -2.09 0.57 5.75; C29 -2.27 -0.58 3.89; H30 -2.64 -1.48 4.40; H31 -2.55 -0.48 2.84; Mo(s) -0.44 1.07 -0.12; Mo(s) 2.32 1.11 -0.11; Mo(s) 0.53 -1.50 -0.16; Mo(s) 1.71 -4.03 -0.07; Mo(s) 3.19 -1.47 -0.13; H(l) -3.39 -2.38 2.21; H(l) -4.55 0.24 2.18; N(l) 3.74 1.95 1.17"}}, "notes": ["Mo(CH2CHCHCH2)3* is bound differently on the clean face (Mo to 4 Mo; C to 3 Mo (×5); H to 1 Mo (×6); C to 1 Mo (×5); C to 2 Mo), so the two faces' values are of unlike states.", "The two faces' tops are bound in unlike ways, so their difference includes a change of path.", "In RPBE the reactant lies above the free molecule at this structure, so barriers and rates from that state mean little there."], "doubts": ["The barrier to getting through the layer from the gas has no estimate here, and may be what limits this step.", "Some of these results are doubtful; see the notes after them."], "notes_on_the_results": {"doubts": ["In rev-vdW-DF2 1 of 5 starts of Mo(CH2CHCHCH2)3* didn't stay as they were. The lowest of those became MoH(CH2CHCHCH2)(CH2CHCCH2)(CH2CHCHCH)* + H*, 0.19 eV below the given state, which may be short-lived.", "In rev-vdW-DF2 1 of 7 starts of Mo(CH2CHCHCH2)3* on the clean face didn't stay as they were. The lowest of those became Mo(CH2CHCHCH2)2(CH2CHCHCH)* + H*, 3.44 eV above the given state, which may be short-lived."]}, "run_times": ["a search for a fragment's layers with the learned potential PET-MAD (158 atoms): 1,638 s on 16 vCPUs (AMD EPYC).", "anneals by molecular dynamics, and relaxations with a learned potential, and not DFT (132 atoms): 91 s on one shared H100.", "relaxations with a learned potential, and not DFT (132 atoms): 2 s on one shared H100.", "rev-vdW-DF2 relaxation of a slab in our DFT code, 4 runs (132 atoms): 108 to 165 s each on 16 vCPUs (AMD EPYC).", "rev-vdW-DF2 single point on a slab in our DFT code, with a search for lower electronic states, 2 runs (132 atoms): 95 to 400 s each on 16 vCPUs (AMD EPYC).", "a search for a fragment's poses with the learned potential PET-MAD (131 atoms): 1,728 s on 16 vCPUs (Intel Xeon).", "a search for a step's saddles with the learned potential PET-MAD, 3 runs (131 to 163 atoms): 2,441 to 3,903 s each on 16 vCPUs (AMD EPYC).", "a search for a fragment's poses among spectators with the learned potential PET-MAD (163 atoms): 1,557 s on 16 vCPUs (AMD EPYC).", "rev-vdW-DF2 search for a saddle and its ends in our DFT code, with the learned potential PET-MAD choosing the steps, 2 runs (163 atoms): 1,500 to 7,164 s each on 16 vCPUs (AMD EPYC, Intel Xeon).", "a run of our DFT code that needed more memory, 2 runs (132 to 163 atoms): 220 to 400 s each on 16 vCPUs (AMD EPYC).", "rev-vdW-DF2 single point on a slab in our DFT code, with a search for lower electronic states, 2 runs (132 to 163 atoms): 319 to 460 s each on 32 vCPUs (AMD EPYC, Intel Xeon).", "r²SCAN+rVV10 single point on a slab in our DFT code, with a search for lower electronic states, 2 runs (132 to 163 atoms): 446 to 609 s each on 16 vCPUs (AMD EPYC).", "optB88-vdW single point on a slab in our DFT code, with a search for lower electronic states, 2 runs (132 to 163 atoms): 213 to 224 s each on 16 vCPUs (AMD EPYC, Intel Xeon).", "RPBE single point on a slab in our DFT code, with a search for lower electronic states, 2 runs (132 to 163 atoms): 140 to 146 s each on 16 vCPUs (AMD EPYC, Intel Xeon).", "rev-vdW-DF2 force constants of an adsorbate by finite differences in our DFT code, 6 runs (163 atoms): 1,345 to 2,226 s each on 16 vCPUs (AMD EPYC, Intel Xeon)."]}